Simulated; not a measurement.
{"material": "Y₃Si₅ on AlP(001)", "family": "semiconductors under one contact", "design": {"semiconductor": "AlP", "face": "(001)", "contact": "Y3Si5"}, "name": "Y₃Si₅ on AlP(001)", "semiconductor": "AlP", "semiconductor_face": "(001)", "contact": "Y3Si5", "contact_structure": "AlB₂ type with ordered vacancies", "contact_space_group": "P-62m", "spin": "none, so any magnetic order is left out", "terminating_element": null, "segregated_element": null, "method": "Periodic cells of alternating semiconductor and contact, each with two interfaces and its own orientation of the contact, which takes the strain. The learned potential PET-MAD chose each cell's endings and arrangement. Our DFT code then relaxed all but the semiconductor's middle in r²SCAN (PAW, 480 eV). A barrier joins r²SCAN's Fermi level to the bulk's HSE06 band edges through the electrostatic potential in that middle, with spin–orbit coupling in the valence edge. It and the interface energy are means of the cell's two interfaces. The interface energy is against the bulk semiconductor and the strained contact, whose strain energy is the learned potential's, at the chemical potentials given, which are in the middle of any range that is left free, and against the pure element for any added atoms. That with no reservoir has each cell at the potentials that favour it least, of those that the two crystals allow. A relaxation has settled once its forces are under 0.12 eV/Å and the next step promises under 0.03 eV, or once they are under 0.35 eV/Å and two steps have gained under 0.03 eV.", "check_against_measurements": {"summary": "The calculated electron barriers were compared with 84 published values, for cleanly laid metals and a few silicides on 16 semiconductors, and their difference between two semiconductors under one contact was 0.42 eV off (root mean square), or 0.38 eV without two partly finished cases. Diamond, SiC, GaN and ZnO were then set aside, as their barriers had been 0.6 to 1.2 eV off in separate checks of changing the contact, and on the other eleven it was 0.30 eV off, against 0.58 eV for predicting none, with barriers that were 0.16 eV too low on average, and nearly 0.4 eV on ZnS, ZnTe and CdTe. The difference between two contacts on one III–V crystal was worse than predicting none, and so was that between two nitrides or other such compounds on Si or Ge. On Ge, counting a later comparison, six of the seven contacts that were calculated under 0.35 eV measure 0.49 to 0.60. The ordered alloys, InAs, GaSb, AlSb, AlP, BP, BAs, BeTe, CdSe, the polar faces of CdS, compound contacts on any of these but Si and Ge, hole barriers, interface energies and the effect of changing the face are unchecked.", "properties": {"electron barrier": {"bar": "missed, with an error in a change of 0.42 eV, against a bar of 0.40 and 1.50 for predicting no change, once two partly finished cases are counted", "least_change_taken_as_resolved": "0.45 eV"}}, "failed": {"a barrier's change between two contacts on one III–V crystal": "an error in a change of 0.22 eV, against a bar of 0.40 and 0.17 for predicting no change", "a barrier's change between two nitrides or other such compounds on Si or Ge": "an error in a change of 0.36 eV, against a bar of 0.40 and 0.26 for predicting no change"}}, "notes": ["with one cell, the barrier is that of the arrangement found, and another search could give a different one", "every interface is clean and at 0 K; the search lets the outer 3 to 4 Å of each crystal mix, which for a reactive metal can take up most or all of the contact, as that may be only 11 Å thick", "the search is short and can miss the lowest arrangement, and the barriers have no image lowering or band bending", "the k-mesh is shifted to leave out the zone's centre, so states at a band's very edge aren't sampled; a negative barrier means that the Fermi level lies in the band, and its size is rough", "VASP supplied the band edges' small steps from the k-mesh to the true extrema, and the spin–orbit shift"], "caution": "Some of these results are doubtful; see the notes after them.", "electron_barrier_eV": 0.45, "hole_barrier_eV": 1.81, "hse06_band_gap_eV": 2.26, "interface_energy_J_per_m2": 0.29, "interface_energy_with_no_reservoir_J_per_m2": 1.33, "values_are": "means over the cells", "cells_without_a_result": 0, "barrier_standard_error_eV": 0.14, "barrier_standard_error_is": "from the 0.14 eV by which such a contact's cells usually scatter", "chemical_potentials_against_the_elements_eV": {"Al": -0.75, "P": -0.75, "Y": -0.96, "Si": -0.58}, "cells": [{"contact_face": "(11-21)", "contact_strains_percent": [2.8, -4.8], "area_angstrom2": 59.9, "formula": "Al32P36Si20Y17", "electron_barrier_eV": 0.45, "hole_barrier_eV": 1.81, "interface_energy_J_per_m2": 0.29, "rough_electron_barriers_at_the_semiconductors_upper_and_lower_faces_from_the_field_in_its_middle_eV": [0.55, 0.35], "k_mesh": [4, 4, 1], "largest_force_eV_per_angstrom": 0.031, "relaxation_settled": true, "thickest_mixed_layer_angstrom": 1.5, "contact_atoms": 37, "contact_atoms_over_3.6_angstrom_from_the_semiconductors": 25, "structure_from_the_learned_potential": {"lattice_angstrom": [[7.738, 0.0, 0.0], [0.0, 7.738, 0.0], [2.27, -1.552, 37.067]], "species": ["Si", "Y", "Y", "Y", "Si", "Si", "Si", "Si", "Si", "Si", "Y", "Y", "Y", "Y", "P", "P", "P", "P", "Y", "Al", "Al", "Al", "Al", "P", "P", "P", "P", "Al", "Al", "Al", "Al", "P", "P", "P", "P", "Al", "Al", "Al", "Al", "P", "P", "P", "P", "Al", "Al", "Al", "Al", "P", "P", "P", "P", "Al", "Al", "Al", "Al", "P", "P", "P", "P", "Al", "Al", "Al", "Al", "P", "P", "P", "P", "Al", "Al", "Al", "Al", "P", "P", "P", "P", "Al", "Al", "Al", "Al", "P", "P", "P", "P", "Y", "Y", "Si", "Y", "Si", "Si", "Si", "Si", "Y", "Y", "Y", "Si", "Si", "Si", "Si", "Si", "Y", "Y", "Y", "Si", "Si", "Si"], "cartesian_positions_angstrom": [[3.444, 5.094, -16.058], [3.017, 1.975, -15.845], [5.545, 7.247, -15.753], [0.534, 4.748, -15.551], [5.476, 4.126, -15.362], [-0.107, 1.856, -15.306], [2.539, 6.894, -14.768], [5.46, 1.982, -14.234], [6.102, 5.601, -13.513], [1.424, 2.592, -13.626], [3.576, 4.347, -13.051], [-0.085, 7.988, -12.606], [3.808, 8.167, -12.412], [-0.268, 3.85, -11.678], [5.721, 1.842, -11.006], [1.909, 2.029, -11.081], [7.778, 6.218, -10.362], [3.836, 5.822, -10.499], [3.85, 3.242, -9.582], [1.922, 5.953, -9.019], [5.824, 5.968, -9.08], [6.481, 1.817, -8.741], [1.235, 1.85, -8.759], [1.941, 3.922, -7.6], [5.787, 3.921, -7.631], [5.778, 7.701, -7.477], [1.976, 7.737, -7.484], [3.87, 3.881, -6.145], [3.871, 0.005, -6.12], [-0.009, 3.88, -6.178], [0.011, -0.023, -6.151], [3.869, 5.804, -4.788], [3.869, 1.935, -4.788], [0.0, 5.804, -4.788], [0.0, 1.935, -4.788], [5.804, 1.935, -3.42], [5.804, 5.804, -3.42], [1.935, 1.935, -3.42], [1.935, 5.804, -3.42], [5.804, 3.869, -2.052], [5.804, 0.0, -2.052], [1.935, 3.869, -2.052], [1.935, 0.0, -2.052], [0.0, 0.0, -0.684], [0.0, 3.869, -0.684], [3.869, 0.0, -0.684], [3.869, 3.869, -0.684], [0.0, 1.935, 0.684], [0.0, 5.804, 0.684], [3.869, 1.935, 0.684], [3.869, 5.804, 0.684], [1.935, 5.804, 2.052], [1.935, 1.935, 2.052], [5.804, 5.804, 2.052], [5.804, 1.935, 2.052], [1.935, 0.0, 3.42], [1.935, 3.869, 3.42], [5.804, 0.0, 3.42], [5.804, 3.869, 3.42], [3.869, 3.869, 4.788], [3.869, 0.0, 4.788], [7.738, 3.869, 4.788], [7.738, 0.0, 4.788], [3.857, 5.81, 6.168], [3.872, 1.928, 6.177], [7.745, 5.808, 6.157], [7.737, 1.929, 6.156], [5.808, 5.815, 7.503], [1.922, 1.913, 7.524], [1.925, 5.828, 7.54], [5.818, 1.922, 7.534], [5.85, 3.887, 8.872], [1.927, 3.861, 8.876], [1.877, 0.011, 8.962], [5.825, 7.716, 8.914], [3.883, 3.812, 10.162], [3.864, 0.042, 10.222], [0.037, 3.838, 10.288], [7.699, 7.766, 10.4], [3.877, 5.729, 11.598], [3.954, 1.996, 11.688], [7.549, 1.972, 11.744], [-0.018, 5.764, 11.802], [5.851, 3.872, 12.965], [4.79, 7.658, 13.321], [1.999, 5.517, 12.964], [1.884, 2.42, 13.426], [2.026, 7.458, 14.396], [5.126, 5.6, 15.417], [7.592, 2.913, 15.486], [3.847, 7.608, 16.093], [2.192, 5.079, 15.963], [7.415, 7.757, 16.205], [4.777, 2.696, 16.32], [1.926, 2.107, 16.476], [7.008, 4.875, 16.568], [5.381, 0.573, 18.173], [2.628, 3.558, 18.446], [0.616, 5.67, 18.38], [7.567, 2.819, 18.676], [5.049, 5.471, 18.685], [2.489, 0.342, 18.73], [7.358, 7.653, 19.24], [4.599, 2.506, 19.213], [2.998, 5.995, 20.813]]}, "structure_relaxed_in_r2scan": {"lattice_angstrom": [[7.738, 0.0, 0.0], [0.0, 7.738, 0.0], [2.248, -1.574, 37.064]], "species": ["Si", "Y", "Y", "Y", "Si", "Si", "Si", "Si", "Si", "Si", "Y", "Y", "Y", "Y", "P", "P", "P", "P", "Y", "Al", "Al", "Al", "Al", "P", "P", "P", "P", "Al", "Al", "Al", "Al", "P", "P", "P", "P", "Al", "Al", "Al", "Al", "P", "P", "P", "P", "Al", "Al", "Al", "Al", "P", "P", "P", "P", "Al", "Al", "Al", "Al", "P", "P", "P", "P", "Al", "Al", "Al", "Al", "P", "P", "P", "P", "Al", "Al", "Al", "Al", "P", "P", "P", "P", "Al", "Al", "Al", "Al", "P", "P", "P", "P", "Y", "Y", "Si", "Y", "Si", "Si", "Si", "Si", "Y", "Y", "Y", "Si", "Si", "Si", "Si", "Si", "Y", "Y", "Y", "Si", "Si", "Si"], "cartesian_positions_angstrom": [[3.348, 5.117, -16.062], [2.948, 2.0, -15.873], [5.459, 7.237, -15.732], [0.475, 4.764, -15.584], [5.384, 4.142, -15.37], [-0.156, 1.872, -15.336], [2.479, 6.921, -14.728], [5.43, 2.012, -14.26], [6.058, 5.586, -13.503], [1.37, 2.598, -13.645], [3.471, 4.467, -13.074], [-0.004, 7.922, -12.738], [3.825, 8.218, -12.396], [-0.345, 3.757, -11.72], [5.738, 1.759, -10.915], [1.896, 2.032, -11.074], [7.787, 6.139, -10.417], [3.842, 5.854, -10.498], [3.87, 3.246, -9.606], [1.916, 5.944, -9.048], [5.842, 5.973, -9.124], [6.48, 1.821, -8.681], [1.263, 1.876, -8.753], [1.95, 3.939, -7.591], [5.799, 3.939, -7.619], [5.797, 7.668, -7.47], [1.978, 7.728, -7.502], [3.878, 3.883, -6.161], [3.877, 0.001, -6.138], [0.0, 3.885, -6.185], [0.024, -0.032, -6.159], [3.869, 5.804, -4.788], [3.869, 1.935, -4.788], [0.0, 5.804, -4.788], [0.0, 1.935, -4.788], [5.804, 1.935, -3.42], [5.804, 5.804, -3.42], [1.935, 1.935, -3.42], [1.935, 5.804, -3.42], [5.804, 3.869, -2.052], [5.804, 0.0, -2.052], [1.935, 3.869, -2.052], [1.935, 0.0, -2.052], [0.0, 0.0, -0.684], [0.0, 3.869, -0.684], [3.869, 0.0, -0.684], [3.869, 3.869, -0.684], [0.0, 1.935, 0.684], [0.0, 5.804, 0.684], [3.869, 1.935, 0.684], [3.869, 5.804, 0.684], [1.935, 5.804, 2.052], [1.935, 1.935, 2.052], [5.804, 5.804, 2.052], [5.804, 1.935, 2.052], [1.935, 0.0, 3.42], [1.935, 3.869, 3.42], [5.804, 0.0, 3.42], [5.804, 3.869, 3.42], [3.869, 3.869, 4.788], [3.869, 0.0, 4.788], [7.738, 3.869, 4.788], [7.738, 0.0, 4.788], [3.866, 5.81, 6.163], [3.883, 1.928, 6.17], [7.754, 5.81, 6.155], [7.749, 1.931, 6.154], [5.816, 5.817, 7.515], [1.938, 1.914, 7.532], [1.937, 5.828, 7.55], [5.829, 1.929, 7.542], [5.862, 3.891, 8.874], [1.945, 3.861, 8.874], [1.901, 0.013, 8.962], [5.838, 7.726, 8.918], [3.897, 3.834, 10.181], [3.884, 0.051, 10.244], [0.057, 3.838, 10.296], [7.72, 7.744, 10.405], [3.904, 5.746, 11.612], [3.971, 2.02, 11.688], [7.55, 1.952, 11.725], [0.034, 5.757, 11.782], [5.928, 3.876, 12.99], [4.755, 7.679, 13.366], [2.026, 5.533, 12.968], [1.866, 2.429, 13.418], [2.058, 7.486, 14.452], [5.129, 5.566, 15.381], [7.578, 2.947, 15.435], [3.926, 7.499, 16.205], [2.161, 5.08, 15.984], [7.348, 7.722, 16.214], [4.726, 2.686, 16.348], [1.86, 2.091, 16.459], [6.944, 4.826, 16.63], [5.356, 0.583, 18.193], [2.56, 3.524, 18.419], [0.551, 5.697, 18.404], [7.478, 2.807, 18.67], [4.998, 5.47, 18.688], [2.451, 0.349, 18.707], [7.326, 7.666, 19.299], [4.504, 2.483, 19.199], [2.911, 5.988, 20.822]]}}], "notes_on_the_results": {"notes": ["in cell 1 the two interfaces together are rich in the semiconductor's anions, as the search could choose among a face's endings and add atoms; a real contact with fewer to draw on could have another barrier", "the search could add or remove atoms at the chemical potentials given, as if from a reservoir, and the interface energy includes what that gained; had the two crystals been their only source, with pure elements left over, the same cells would give 1.33 J/m², or less if those elements reacted in turn"]}, "run_times": ["structure search with the learned potential PET-MAD (105 atoms): 481 s on 16 vCPUs (AMD EPYC).", "r²SCAN relaxation in our DFT code (105 atoms): 170 s on 16 vCPUs (Intel Xeon).", "r²SCAN single point in our DFT code (105 atoms): 253 s on 16 vCPUs (Intel Xeon)."]}